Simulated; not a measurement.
{"formula": "Hg2PuF8", "space_group": "I-4", "property": "orbital make-up of the electronic states", "method": {"name": "r²SCAN+U (U = 1 eV on Pu), with Löwdin's projections of the states", "program": "dft", "known_error": "We haven't tested it with a U on an f shell, and without a U another choice of orbitals often changes a share by 10 to 60% of itself, and typically moves a centre by 0.1 eV, or by 0.3 for an early metal's d and 0.7 for a metal's p."}, "notes": ["The DFT code projects the states on free atoms' orbitals, made orthogonal by Löwdin's method, and our own script averages over energy, so counts and shares are approximate.", "A shell's centre is the mean energy of the middle 80% of its filled states, over all its element's atoms, and its marks are the means around their 10% and 90% points. Its count includes its share of the bonds, so a formally empty shell has one too.", "What a shell has below the lowest energy that is counted, as in the 2s bands of N, O and F, is left out, so its count can be short.", "Energies are from the valence-band top, and states are counted down to −12 eV, or −17 for Hg 5d. A shell may have gaps between its marks, so its centre is a mean and needn't be a level. Weight in a distant band can pull a mark far out, and the centre too.", "The U lowers the filled states of the shell that it acts on and raises the empty ones, so these figures depend on its size.", "In reality the 5f states of Pu are much changed by spin–orbit coupling and by correlation, which are left out, so their figures are only a rough guide.", "The shares of the highest filled and the lowest empty state are means over any states that are degenerate with them. Those within 0.3 eV can differ, since a flatter band nearby can outweigh that state.", "The rest of the states lies in shells that aren't named, such as most elements' outer s, or in no orbital, as between the atoms. Most metals' empty p shells aren't projected on, so their neighbours' counts and shares take in part of that weight.", "The d shell of Pu is wide enough to take in part of the neighbours' states, so its weight in the filled states can be too high.", "These states are calculated without spin–orbit coupling, which would split Hg 5d.", "The remaining notes are on the crystal's structure and ground state.", "r²SCAN+U can choose the wrong magnetic order, or give one to a crystal that really has none."], "caution": "The crystal's structure or ground state is in some doubt; see the notes after the results.", "values": {"filled_shells": {"Hg 5d": {"electrons_per_atom": 9.9, "centre_eV": -3.93, "lower_mark_eV": -5.3, "upper_mark_eV": -1.4}, "Pu 6d": {"electrons_per_atom": 1.1, "centre_eV": -3.65, "lower_mark_eV": -5.3, "upper_mark_eV": -2.1}, "Pu 5f": {"electrons_per_atom": 4.5, "centre_eV": -1.21, "lower_mark_eV": -3.3, "upper_mark_eV": -0.2}, "F 2p": {"electrons_per_atom": 5.6, "centre_eV": -2.72, "lower_mark_eV": -4.9, "upper_mark_eV": -1.2}}, "shares_within_0.3_eV_of_the_valence_band_top_percent": {"Pu 5f": 52, "F 2p": 36, "Hg 5d": 8, "the rest": 3}, "shares_within_0.3_eV_of_the_conduction_band_bottom_percent": {"Pu 5f": 89, "F 2p": 7, "the rest": 4}, "shares_of_the_highest_filled_state_percent": {"F 2p": 43, "Pu 5f": 43, "Hg 5d": 12, "the rest": 2}, "shares_of_the_lowest_empty_state_percent": {"Pu 5f": 89, "F 2p": 4, "the rest": 6}, "other_spins_edge_below_the_valence_band_top_eV": 0.45, "other_spins_edge_above_the_conduction_band_bottom_eV": 0.39, "top_and_bottom_have_opposite_spins": false}, "structure": {"cell": {"a": 5.37, "c": 11.517}, "sites": [["Hg", "4e", 0, 0, 0.3272], ["Pu", "2a", 0, 0, 0], ["F", "8g", 0.1556, 0.202, 0.1652], ["F", "8g", 0.1829, 0.7245, 0.5588]], "relaxed_in": "r²SCAN+U (U = 1 eV on Pu)", "starting_structure": "a calculated one, made by putting other elements into a structure from the Materials Project or the Crystallography Open Database and relaxing it with the learned potential PET-OMat"}, "ground_state": {"method": "r²SCAN+U", "program": "dft", "energy_above_hull_meV_per_atom": 35, "magnetic_order": "ferromagnetic", "kind_of_order_is_decided_in_this_method": false}, "notes_on_the_results": {"notes": ["The remaining notes are on the crystal's structure and ground state.", "The ground state's moments on plutonium are the spins alone, without the orbital moments that spin–orbit coupling brings. The real moments on plutonium, and their order, may be quite different, or they may vanish.", "The magnetic order is undecided, since the lowest states are too close to rank with confidence.", "The gap depends on the order: in r²SCAN+U and on the same k-points, another state, with opposed spins and no net moment, has a gap that is 0.06 eV wider.", "An order of the f orbitals strains the crystal by up to 2.1% and shifts atoms by up to 0.08 Å, which is averaged out in the structure that is given.", "The electrons with a U may settle in several states, and this is the lowest that a search found in this cell. An order of f orbitals can distort a crystal far more here than it really does."]}, "run_times": {"this_property": ["r²SCAN+U single point with density of states (11 atoms, 6×6×6 k-mesh, 12×12×12 k-mesh for the density of states, spin-polarised): 1.7 min on 16 vCPUs (AMD EPYC)."]}}